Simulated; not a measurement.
{"formula": "MoCoP", "space_group": "Pnma", "property": "orbital make-up of the electronic states", "method": {"name": "r²SCAN, with Löwdin's projections of the states", "program": "our DFT code", "known_error": "In our tests on 61 crystals, our DFT code and VASP agreed within 0.05 eV on a centre and 1 point on a share nine times in ten, but another choice of orbitals often changes a share by 10 to 60% of itself, and typically moves a centre by 0.1 eV, or by 0.3 for an early metal's d and 0.7 for a metal's p."}, "notes": ["Our DFT code projects the states on free atoms' orbitals, made orthogonal by Löwdin's method, and our own script averages over energy, so counts and shares are approximate.", "A shell's centre is the mean energy of the middle 80% of its filled states, over all its element's atoms, and its marks are the means around their 10% and 90% points. Its count includes its share of the bonds, so a formally empty shell has one too.", "Energies are from the Fermi level, and states are counted down to −12 eV, or −17 for Mo 4d and P 3p. A shell may have gaps between its marks, so its centre is a mean and needn't be a level. Weight in a distant band can pull a mark far out, and the centre too.", "Densities of states are of both spins, and are converged to about 5%, except beside narrow peaks and in dips. Those at the Fermi level are averaged over about 0.1 eV, so beside a steep edge they take in its tail.", "The rest of the states lies in shells that aren't named, such as most elements' outer s, or in no orbital, as between the atoms. Most metals' empty p shells aren't projected on, so their neighbours' counts and shares take in part of that weight."], "caution": "The crystal's structure or ground state is in some doubt; see the notes after the results.", "values": {"filled_shells": {"Mo 4d": {"electrons_per_atom": 5.5, "centre_eV": -3.21, "lower_mark_eV": -7.5, "upper_mark_eV": -0.5}, "Co 3d": {"electrons_per_atom": 7.9, "centre_eV": -2.49, "lower_mark_eV": -5.0, "upper_mark_eV": -0.9}, "P 3p": {"electrons_per_atom": 3.5, "centre_eV": -5.9, "lower_mark_eV": -7.7, "upper_mark_eV": -3.2}}, "states_at_the_fermi_level_per_eV_per_atom": 0.36, "mean_states_per_eV_per_atom_in_ranges_from_the_fermi_level": {"−1.5 to 0 eV": 0.77, "−0.3 to 0 eV": 0.46, "0 to 0.3 eV": 0.52, "0 to 1.5 eV": 0.73}, "shares_at_the_fermi_level_percent": {"Mo 4d": 54, "Co 3d": 36, "P 3p": 5, "the rest": 6}, "states_at_the_fermi_level_per_eV_per_atom_of_its_element": {"Mo 4d": 0.58, "Co 3d": 0.38, "P 3p": 0.049}}, "structure": {"cell": {"a": 5.79, "b": 3.71, "c": 6.676}, "sites": [["Mo", "4c", 0.0315, 0.25, 0.1694], ["Co", "4c", 0.1396, 0.25, 0.5668], ["P", "4c", 0.2674, 0.25, 0.8808]], "relaxed_in": "r²SCAN", "starting_structure": "a calculated one from the Materials Project"}, "ground_state": {"method": "r²SCAN", "program": "our DFT code", "energy_above_hull_meV_per_atom": 0, "magnetic_order": "ferromagnetic", "kind_of_order_is_decided_in_this_method": false}, "notes_on_the_results": {"notes": ["Within 1.5 eV of the Fermi level the density of states, per eV and atom and averaged over about 0.1 eV, is highest (1.17) at the lower end of that range. Within 1.5 eV of the Fermi level it is lowest (0.34) at −0.05 eV.", "The remaining notes are on the crystal's structure and ground state.", "The magnetic order is undecided, since the lowest states are too close to rank with confidence. DFT often gives a metal weak moments that the real one lacks, so this one's may not be real."]}, "run_times": {"this_property": ["Our DFT code, r²SCAN single point with density of states (12 atoms, 360 k-points, 2,160-point k-mesh for the density of states, spin-polarised): 1.9 min on 16 vCPUs (AMD EPYC)."]}}